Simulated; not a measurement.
{"step": "MoF2* + H* → MoF* + HF*", "face": "hexagonal MoSi₂(10-11)", "about": "Part of a network of reactions for the thermal atomic layer deposition of MoSi2 on itself. The slab was cut from the crystal at rev-vdW-DF2's lattice (a = 4.612, c = 6.600 Å), and is 6.8 Å thick, with its lowest 45% of atoms held and Si outermost. In rev-vdW-DF2 it had the lowest surface energy, by only 0.7%, of 24 endings of 6 low-index faces that aren't polar, each in its smallest cell, at chemical potentials midway between those of the film's equilibria with its two neighbouring solids. In rev-vdW-DF2's tests of this slab with Cl, CO and an adatom, a finer k-mesh than the energies' moved an energy of adsorption by up to 0.02 eV (1.5%), a wider cell (where the site was the same) by 0.02 eV (1.3%), and more held layers by 0.03 eV (2.0%), where the percentages are of those energies' mean size. The solid MoSi2 of a cycle's reactions is the usual form, against which this one's static energy is +0.028 eV an atom in rev-vdW-DF2. The film is taken to be this form of the crystal, though it may grow in another, or be amorphous.", "method": "Plane-wave PAW DFT in our DFT code. rev-vdW-DF2 made the structures and vibrations, from starts that learned potentials proposed, and r²SCAN+rVV10, optB88-vdW and RPBE are single points on those structures. optB88-vdW is close kin to rev-vdW-DF2, so their agreement shows little, and RPBE has no dispersion, so it binds large fragments too weakly. A star marks what is adsorbed. Each fragment is alone in its cell on a clean face, where a film that grows is crowded and rough. Energies are electronic, with no zero-point energy unless they say so. The slab is Mo18Si42, with its lowest 27 atoms held, in a cell of 1.07 nm² by 22.5 Å, with a dipole correction. Its k-mesh is 2×2 shifted for structures and 3×3 for energies, which are extrapolated from a Gaussian smearing of 0.2 eV. Each energy had a search for lower electronic states. rev-vdW-DF2's also tested for a magnet, and the other methods have spin only where it found one. Wavenumbers are with the slab held still, so by the reduced mass the stretch of a bond to one of its atoms is too low, by up to about half where that atom is much the lighter. Reactants and products are each at their lowest found, and apart, from runs that aren't among those timed here. Atoms count as bonded within 1.22 times the sum of their covalent radii plus 0.1 Å, and hollows of different stacking aren't told apart.", "search": "The learned potential PET-MAD began 18 scans and 40 guesses with the bonds half made, and refined the lowest, which it also tried at 24 other places. Another learned potential climbed from 32 copies of the lowest tops. DFT tried 1 of the lowest paths, and a lower one may exist. Moves between sites and conformers are taken to be faster than the step. One calculator jumped between all these structures, which is the likely cause of any warning on its trajectory's energy.", "known_errors": ["Against 15 barriers of small molecules on Ru, Rh, Ir and NiAl, derived from measurements (three are those of functionals that match molecular beams, one of them RPBE), the mean absolute error was 0.41 eV (46% of the mean size) in rev-vdW-DF2, 0.50 (55%) in r²SCAN+rVV10, 0.35 (39%) in optB88-vdW and 0.16 (18%) in RPBE. On average rev-vdW-DF2 put the 7 from the gas 0.56 eV (77%) too low, the 5 splittings on the surface 0.29 eV (31%) too low and the 3 recombinations 0.28 eV (22%) too high. In rev-vdW-DF2, 29 differences between them of over 0.2 eV (0.87 on average) were 58% off, and 86% had the right sign. So rev-vdW-DF2 missed our pass mark (0.2 eV and 25%, with differences under 50% off and 85% right in sign). RPBE met it. Trends between faces are barely tested. No measured case had a halogen, a precursor or a large ligand, or was on Mo or a silicide.", "In all 26 whole reactions that were checked against tabulated enthalpies (of metal halides, carbonyls and RuO₄), all four methods put the way from the gaseous precursor to the film too far uphill, by a mean 1.6 to 1.9 eV a molecule (47% to 57% of the mean size). Their spread doesn't show this error, and how it's shared among the steps is unknown.", "A random 162 steps were searched again on PET-MAD alone, about three times as hard and from another seed. In rev-vdW-DF2 its top was over 0.1 eV lower (about 14% of a typical barrier) in 24, and that much higher in 11. Only 10 of the lower ones were converged saddles that lead to the products, and those were at most 0.5 eV lower.", "As a test of the program alone, VASP made r²SCAN+rVV10 single points on the same structures for 1099 steps of smaller fragments without spin. Its barriers differed from our DFT code's by a mean 0.004 eV (0.6% of their mean size), and by at most 0.03."], "outcome": "The top is a saddle that was converged on DFT's forces, with a negative curvature along its mode. DFT relaxations from its two sides gave the structures before and after it. Those could stop at 0.05 eV/Å, so either may be a shelf and no true minimum. It's the highest point of a path of several stages, not all of which DFT followed.", "top_above_the_reactants_eV": {"rev-vdW-DF2": 1.29, "r²SCAN+rVV10": 1.34, "optB88-vdW": 1.38, "RPBE": 0.91, "range": "0.47 eV, 38% of their mean size (0.09 eV without RPBE)"}, "reaction_energy_eV": {"rev-vdW-DF2": 0.91, "r²SCAN+rVV10": 0.97, "optB88-vdW": 0.98, "RPBE": 0.56, "range": "0.42 eV, 49% of their mean size (0.07 eV without RPBE)", "signs": "agree"}, "rates": {"about": "By transition-state theory, at kT/h over the highest in free energy of the top and the two sides, with no tunnelling, diffusion or count of equivalent paths. Where two fragments meet, a constant is per site, and is to be multiplied by both coverages. The adsorbate's atoms vibrate harmonically on a rigid slab, with imaginary modes and those under 50 cm⁻¹ raised to that, which understates the entropy of what is loosely bound.", "°C": [200, 300, 400], "forward": {"rev-vdW-DF2_zero_point_change_to_the_top_eV": 0.04, "rev-vdW-DF2_prefactor_over_the_top_at_300_°C_per_s": "7.0e+13", "log10_rate_constant_per_s": {"rev-vdW-DF2": [-0.5, 2.1, 3.9], "r²SCAN+rVV10": [-1.0, 1.7, 3.6], "optB88-vdW": [-1.4, 1.3, 3.2], "RPBE": [3.6, 5.5, 6.8], "range": [5.0, 4.2, 3.6], "range_without_RPBE": [0.9, 0.8, 0.7]}}, "backward": {"rev-vdW-DF2_zero_point_change_to_the_top_eV": -0.01, "rev-vdW-DF2_prefactor_over_the_top_at_300_°C_per_s": "1.6e+12", "log10_rate_constant_per_s": {"rev-vdW-DF2": [8.2, 8.9, 9.4], "r²SCAN+rVV10": [8.4, 9.1, 9.5], "optB88-vdW": [7.9, 8.7, 9.2], "RPBE": [8.5, 9.2, 9.6], "range": [0.6, 0.5, 0.4], "range_without_RPBE": [0.5, 0.4, 0.3]}}}, "in_rev-vdW-DF2": {"apart": {"MoF2*": "Mo to 2 Mo and 4 Si; F to 1 Si", "H*": "H to 1 Mo and 1 Si", "MoF*": "Mo to 2 Mo and 3 Si", "HF*": "no bond to the slab"}, "along_the_path": {"before": {"eV_against_the_top_on_the_structures_mesh": -0.39, "parting_Mo1–F3_Å": 2.38, "forming_F3–H4_Å": 0.98, "bonded": "Mo to 1 Mo and 4 Si"}, "top": {"eV_against_the_top_on_the_structures_mesh": 0.0, "parting_Mo1–F3_Å": 2.95, "forming_F3–H4_Å": 0.95, "bonded": "Mo to 1 Mo and 4 Si"}, "after": {"eV_against_the_top_on_the_structures_mesh": -0.13, "parting_Mo1–F3_Å": 4.0, "forming_F3–H4_Å": 0.95, "bonded": "Mo to 1 Mo and 4 Si"}}, "at_the_top": {"bonds_to_the_slab_Å": {"Mo1–Si(s)": [2.46, 2.46, 2.49, 2.51], "Mo1–Mo(s)": [2.98]}, "own_bonds_Å": {"Mo1–F2": 1.87, "F3–H4": 0.95}, "bader_charge_e": 0.12, "bader_charges_e": {"Mo1": 0.78, "F2": -0.6, "F3": -0.72, "H4": 0.66}, "work_function_eV": {"clean": 5.07, "with_it": 5.63}, "d_band_centre_of_the_bonded_atoms_when_clean_eV": -0.28, "largest_move_of_a_slab_atom_Å": 0.22, "wavenumbers_cm-1": "49i 56 82 99 136 155 194 202 216 365 633 3634", "structure_Å": "Mo1 0.00 0.00 0.96; F2 0.30 -0.10 2.80; F3 -2.24 1.05 2.58; H4 -2.89 1.36 1.97; Mo(s) 0.13 1.37 -1.69; Si(s) 1.14 -1.05 -0.96; Si(s) -1.99 0.11 -0.49; Si(s) 2.02 1.15 0.06; Si(s) -0.86 -2.16 0.02"}}, "run_times": ["a search for a fragment's poses with the learned potential PET-MAD (63 atoms): 321 s on 16 vCPUs (AMD EPYC).", "a search for a step's saddles with the learned potential PET-MAD (64 atoms): 1,934 s on 16 vCPUs (AMD EPYC).", "rev-vdW-DF2 search for a saddle and its ends in our DFT code, with the learned potential PET-MAD choosing the steps, 2 runs (64 atoms): 423 to 458 s each on 16 vCPUs (AMD EPYC, Intel Xeon).", "rev-vdW-DF2 relaxation of a slab in our DFT code (60 atoms): 35 s on 16 vCPUs (Intel Xeon).", "rev-vdW-DF2 single point on a slab in our DFT code, with a search for lower electronic states, 3 runs (60 to 64 atoms): 17 to 202 s each on 16 vCPUs (AMD EPYC).", "r²SCAN+rVV10 single point on a slab in our DFT code, with a search for lower electronic states, 2 runs (60 to 64 atoms): 61 to 67 s each on 16 vCPUs (AMD EPYC).", "optB88-vdW single point on a slab in our DFT code, with a search for lower electronic states, 2 runs (60 to 64 atoms): 72 to 101 s each on 16 vCPUs (Intel Xeon).", "RPBE single point on a slab in our DFT code, with a search for lower electronic states, 2 runs (60 to 64 atoms): 34 to 37 s each on 16 vCPUs (AMD EPYC, Intel Xeon).", "searches for saddles and their ends with a learned potential, and not DFT (64 atoms): 25 s on one shared H100.", "rev-vdW-DF2 force constants of an adsorbate by finite differences in our DFT code (64 atoms): 184 s on 16 vCPUs (AMD EPYC)."]}